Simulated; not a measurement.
{"formula": "BaTb2S4", "space_group": "Pnma", "property": "point defect", "of": {"defect": "Cr on Tb's site", "site_is_one_of": [["Tb", "4c", 0.0697, 0.25, 0.392], ["Tb", "4c", 0.0781, 0.25, 0.8979]]}, "method": {"name": "HSE06 supercell at one k-point, with the atoms held where r²SCAN+rVV10 left them after a search in PBEsol, and corrected for its size", "program": "VASP 6.6.1, with our DFT code for the band gap and the permittivities, and pydefect 0.10.1 for the correction", "known_error": "Twelve levels of V to Ni in five semiconductors, none an oxide or halide, lay 0.2 eV too near the valence band on average and up to 0.75."}, "notes": ["Charges from +3 to −1 were calculated, in a supercell of 84 atoms whose images lie 12.1 Å apart. There, at one mean-value k-point, away from Γ, VASP relaxed 36 defect structures with PBEsol, and then, with r²SCAN+rVV10, the best at each charge that the defect held. A relaxation stops, often at its first step in the second functional, once it is predicted to gain under 4 meV more in the first or 8 meV in the second, and that gain is counted. One that runs out of steps may have up to 50 meV left. The size correction (after Kumagai and Oba) uses a static permittivity of 13.7 to 15.5 by axis.", "Only the nearest neighbours are listed, so longer bonds may be left out.", "The remaining notes are on the crystal's structure and ground state.", "Tb is calculated as trivalent, with its 4f electrons held in the core, so their moment and levels are left out. Its PAW file is pslibrary's, regenerated with an added f projector that was set by agreement with VASP.", "The gap in r²SCAN+rVV10 is usually too narrow, but the 4f levels that are left out, above all Pr's and Tb's, can really lie inside a wide gap, and make the real one narrower still."], "caution": "Some of these results are doubtful; see the notes after them.", "structure": {"cell": {"a": 12.22, "b": 4.044, "c": 14.525}, "sites": [["Ba", "4c", 0.2432, 0.25, 0.1614], ["Tb", "4c", 0.0697, 0.25, 0.392], ["Tb", "4c", 0.0781, 0.25, 0.8979], ["S", "4c", 0.0808, 0.25, 0.5781], ["S", "4c", 0.2916, 0.25, 0.8345], ["S", "4c", 0.3737, 0.25, 0.5229], ["S", "4c", 0.4791, 0.25, 0.2827]], "relaxed_in": "r²SCAN+rVV10", "starting_structure": "a calculated one from the Materials Project"}, "values": {"host_band_gap_eV": 2.58, "stable_charges": [0, -1], "transition_levels": [{"charges": "0/-1", "above_valence_band_eV": 2.04, "below_conduction_band_eV": 0.54}]}, "ground_state": {"method": "r²SCAN+rVV10", "program": "our DFT code", "energy_above_hull_meV_per_atom": 0, "magnetic_order_without_4f_moments": "none"}, "notes_on_the_results": {"notes": ["VASP then ran HSE06 on five of the defect's structures and on the perfect cell, with the atoms held. Those are the states that were stable in r²SCAN or might become so, with any other spin that lay lowest in PBEsol but that neither of the two could hold, and the hybrid hasn't tested any other charge. The valence-band top is the perfect cell's highest level, moved by r²SCAN's step from its k-point to the true top, and the gap of 2.6 eV is HSE06's by our DFT code. The 4f electrons of Tb are held in the core, so any band edge, level or trapping that they would bring is left out.", "As the Fermi level rises through the gap, the defect's charge goes from 0 to −1. (0/−1) lies 2.04 eV above the valence-band top and 0.54 eV below the conduction-band bottom. No positive state was found to be stable in the gap (though the crossing (+1/0) lies only 0.11 eV inside the valence band).", "Counting from the valence-band top, the study from r²SCAN+rVV10's energies, in the same gap, has (+1/0) at 0.23 eV; (0/−1) at 2.36 eV. Not all of that study's levels are settled.", "At a charge of 0, with three unpaired electrons and 92% of the atoms' spin on one Cr, it has 6 S at 2.46 to 2.57 Å, where Tb had 6 S at 2.72 to 2.78 Å. At a charge of −1, with four unpaired electrons and 96% of the atoms' spin on one Cr, it has 6 S at 2.53 to 2.82 Å, where Tb had 6 S at 2.72 to 2.78 Å.", "In HSE06 some of the charge is in a band at a charge of +3 and +2, so those are left out.", "At a charge of +1 and −1 at least one starting structure didn't settle, or rearranged the whole cell, and is left out. It didn't settle on every site, so a lower one may have been missed. Where Cr has a partly filled d or f shell, its levels are less sure, since its structures and spins come from semilocal functionals, and a hybrid too can misplace such a shell.", "HSE06 often makes so wide a gap too narrow, by a few tenths of an eV or, in the widest, by over 2 eV, so levels may lie further from one edge or both than is given, and one just inside the true gap may be missed."]}, "run_times": {"this_property": ["Our DFT code, r²SCAN single point (28 atoms, 12 k-points): 29 s on 4 vCPUs (Intel Xeon).", "Our DFT code, r²SCAN single point (28 atoms, 81 k-points): 12 s on 16 vCPUs (Intel Xeon).", "Our DFT code, r²SCAN single point with band energies (28 atoms, 12 k-points, bands at 45 k-points): 22 s on 16 vCPUs (Intel Xeon).", "Our DFT code, r²SCAN single point with band energies, 2 runs (28 atoms, bands at 4 k-points): 35 s (24 k-points) and 40 s (12 k-points) on 4 vCPUs (Intel Xeon).", "Our DFT code, HSE06 single point (28 atoms, 12 k-points): 2.6 min on 32 vCPUs (Intel Xeon).", "Our DFT code, r²SCAN DFPT Γ-point phonons, permittivity and Born charges with their ground state (28 atoms, 24 k-points, 160-point k-mesh for the field's response in a reduced basis): 34 min on 16 vCPUs (Intel Xeon).", "pydefect, finite-size charge corrections, 32 runs: 2 to 3 s each on 4 vCPUs, summing to 72 s.", "Its runs, timed or not, include those on the perfect crystal, and the semilocal search for the defect's structures."]}}